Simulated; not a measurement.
{"formula": "MnHfO3", "space_group": "R-3", "property": "lattice thermal conductivity", "of": {"temperature_K": 600}, "method": {"name": "the phonons' Boltzmann equation with three-phonon, four-phonon and isotope scattering but none by spins, and wave-like tunnelling between branches, on forces from r²SCAN+U", "program": "The DFT code, phono3py 4.13 and FourPhonon 1.3, with our own scripts for the force constants", "known_error": "In our test of r²SCAN near 300 K on 7 crystals with such strongly damped phonons, it was typically a factor of 1.4 from the measured value, and mostly too low. None of those was a metal or a magnet, or held hydrogen."}, "notes": ["The crystal is taken as perfectly ordered, and any mixing of its elements on one kind of site, as in a solid solution, would usually lower the conductivity, and greatly if their masses differ widely.", "The conductivity is a mean over directions, for the perfect lattice as it is at 0 K, whether or not that survives to this temperature.", "The force constants were fitted to the forces in 142 randomly displaced supercells, with Born charges found by perturbation theory with PBEsol+U, on the crystal as relaxed in that, with a U of 3.9 eV on Mn.", "The forces are those of the antiferromagnetic state that was calculated, at 0 K. Heat that the spins carry is left out, and so is their scattering of phonons. That scattering would lower the lattice's part, above all where the spins are disordered. In our test at 300 K, MnF₂, MnO and MnTe, and NiO and Fe₂O₃ with a U, came out at 0.7 to 1.4 times their measured conductivities, but Cr₂O₃ at 3.4 times.", "The strongest bonds set the cubic forces' share, which says little of a loosely held atom.", "The carriers' medians are weighted by the heat that each mode carries, and that of the free path needn't be the product of the other two. These medians follow whichever modes still carry the heat, so more scattering can raise them.", "Branches are counted from the lowest at each wavevector.", "The phonons' mesh has 1,089 wavevectors, and a listed mode's share of the heat is that of all its equivalent wavevectors together. The modes nearest Γ also stand for the longer waves that the mesh misses, so their shares, and those of the lowest frequencies, depend on the mesh. The four-phonon rates are sampled at random, so the lifetime and share of a mode that is scattered mostly that way can be far off.", "Tunnelling between branches is in the conductivity, and is left out of the shares of the heat and of the medians.", "The heat capacity and the diffusivity too are the vibrations' alone.", "Wavevectors q are in the reciprocal axes of the conventional cell.", "The values leave out spin–orbit coupling.", "The remaining notes are on the crystal's structure and ground state.", "In our tests on oxides of divalent Mn or Ni, the gap in r²SCAN with a U was mostly too narrow, by up to 1.8 eV.", "r²SCAN+U can choose the wrong magnetic order, or give one to a crystal that really has none."], "caution": "Some of these results are doubtful; see the notes after them.", "structure": {"cell": {"a": 5.407, "c": 14.462}, "sites": [["Mn", "6c", 0, 0, 0.1393], ["Hf", "6c", 0, 0, 0.3527], ["O", "18f", 0.0168, 0.308, 0.2539]], "relaxed_in": "r²SCAN+U (U = 1.7 eV on Mn)", "starting_structure": "a calculated one from the Open Quantum Materials Database"}, "values": {"conductivity_W_per_m_K": 3.2, "conductivity_by_axis_W_per_m_K": {"a": 3.4, "b": 3.4, "c": 2.8}, "isotopically_pure_conductivity_W_per_m_K": 3.2, "conductivity_in_100_nm_grains_W_per_m_K": 2.4, "conductivity_by_axis_within_one_100_nm_grain_W_per_m_K": {"a": 2.5, "b": 2.5, "c": 2.0}, "frequency_below_which_heat_is_carried_in_100_nm_grains_cm-1": {"50%": 67, "90%": 219}, "percent_of_heat_by_the_lowest_three_branches_in_100_nm_grains": 73, "lattice_thermal_diffusivity_mm2_per_s": 0.99, "isochoric_heat_capacity_MJ_per_m3_K": 3.19, "heat_carriers": {"median_free_path_nm": 26, "median_speed_km_per_s": 2.7, "median_lifetime_ps": 7.2, "percent_of_heat_capacity_that_carries_half_the_heat": 0.46}, "frequency_below_which_heat_is_carried_cm-1": {"50%": 52, "90%": 179}, "percent_of_heat_by_frequency_cm-1": {"0 to 50": 48, "50 to 100": 33, "100 to 150": 5, "150 to 200": 6, "200 to 250": 2, "250 to 300": 1, "over 300": 5}, "percent_of_heat_by_branch": {"1": 14, "2": 42, "3": 26, "4": 2, "5": 1, "6": 2, "7 to 30": 14}, "modes_that_carry_the_most_heat": [{"branch": 3, "at": "q = (1/11, 0, 0)", "equivalent_wavevectors": 6, "frequency_cm-1": 40, "speed_km_per_s": 6.0, "lifetime_ps": 23, "percent_of_heat": 9.4}, {"branch": 2, "at": "q = (1/11, 0, 0)", "equivalent_wavevectors": 6, "frequency_cm-1": 20, "speed_km_per_s": 3.0, "lifetime_ps": 68, "percent_of_heat": 7.0}, {"branch": 2, "at": "q = (1/11, 0, 1/3)", "equivalent_wavevectors": 6, "frequency_cm-1": 30, "speed_km_per_s": 3.0, "lifetime_ps": 49, "percent_of_heat": 5.2}, {"branch": 2, "at": "q = (0, 1/11, 1/3)", "equivalent_wavevectors": 6, "frequency_cm-1": 30, "speed_km_per_s": 3.0, "lifetime_ps": 38, "percent_of_heat": 4.0}, {"branch": 3, "at": "q = (0, 0, 1/3)", "equivalent_wavevectors": 2, "frequency_cm-1": 39, "speed_km_per_s": 4.9, "lifetime_ps": 28, "percent_of_heat": 3.6}, {"branch": 3, "at": "q = (1/11, 0, 1/3)", "equivalent_wavevectors": 6, "frequency_cm-1": 53, "speed_km_per_s": 5.0, "lifetime_ps": 7.2, "percent_of_heat": 2.1}, {"branch": 2, "at": "q = (1/11, 1/11, 0)", "equivalent_wavevectors": 6, "frequency_cm-1": 34, "speed_km_per_s": 2.9, "lifetime_ps": 26, "percent_of_heat": 2.0}, {"branch": 3, "at": "q = (1/11, 1/11, 0)", "equivalent_wavevectors": 6, "frequency_cm-1": 67, "speed_km_per_s": 5.5, "lifetime_ps": 6.7, "percent_of_heat": 1.9}], "heat_capacity_weighted_anharmonic_linewidth_percent_of_frequency": 5.6, "cubic_forces_at_classical_thermal_displacements_percent_of_harmonic": 21, "four_phonon_percent_of_heat_carrying_phonons_scattering": 16, "tunnelling_percent_of_conductivity": 16}, "ground_state": {"method": "r²SCAN+U", "program": "dft", "energy_above_hull_meV_per_atom": 31, "magnetic_order": "antiferromagnetic"}, "notes_on_the_results": {"notes": ["The conductivity would be 16% higher without four-phonon scattering, and unchanged in the relaxation-time approximation.", "Our own correction for the longest sound waves, which phono3py's mesh samples poorly, gives 13% of the conductivity.", "The grains' walls are taken to scatter every phonon. The conductivity in grains includes 0.52 W/(m K) of tunnelling, which was calculated again with the walls' scattering added to the modes' widths. The values by axis within one grain include tunnelling.", "Tunnelling isn't calculated again for the mean values without four-phonon scattering and with one isotope of each element, but is held at 0.52 W/(m K).", "By the fitted force constants, the lowest optical mode at Γ is 119 cm⁻¹, moving the atoms mostly along c, with 86% of its kinetic energy on Hf and 13% on Mn; and the lowest mode of the waves that double the cell, at q = (0, 0, 3/2), is 61 cm⁻¹, moving the atoms mostly perpendicular to c, with 80% of its kinetic energy on Hf and 14% on O. A mode can be low because its atoms are heavy, so these shares needn't show which atom is held most loosely.", "At 600 K its phonons are strongly damped. Heat then also shifts their frequencies, which is left out, and can change the value by a third or more.", "A separate calculation of its harmonic spectrum, by frozen waves, found no imaginary mode at its own wavevectors."]}, "run_times": {"this_property": ["Drawing of randomly displaced supercells: 2 s on 4 vCPUs (AMD EPYC).", "r²SCAN+U single point, 110 runs (spin-polarised): from 11 s (50 atoms, 6 k-points) to 30 s (50 atoms, 9 k-points) on 16 vCPUs (AMD EPYC), summing to 33 min.", "r²SCAN+U single point, 36 runs (30 atoms, spin-polarised): from 21 s (9 k-points) to 38 s (12 k-points) on 4 vCPUs (AMD EPYC), summing to 17 min.", "PBEsol+U single point, 2 runs (10 atoms, spin-polarised): 10 s (98 k-points) and 18 s (7×7×7 k-mesh) on 4 vCPUs (AMD EPYC).", "PBEsol+U relaxation (10 atoms, 98 k-points, spin-polarised, 6 steps): 15 s on 4 vCPUs (AMD EPYC).", "PBEsol+U single point with band energies (10 atoms, 7×7×7 k-mesh, bands at 89 k-points, spin-polarised): 12 s on 16 vCPUs (AMD EPYC).", "PBEsol+U single point with band energies, 2 runs (10 atoms, 7×7×7 k-mesh, spin-polarised): 20 s (bands at 26 k-points) and 22 s (bands at 41 k-points) on 4 vCPUs (AMD EPYC).", "PBEsol+U DFPT permittivity and Born charges with their ground state (10 atoms, 98 k-points, further k-points of its own for the field's response, spin-polarised): 18 s on 16 vCPUs (AMD EPYC).", "phono3py and FourPhonon, phonon Boltzmann transport with three-phonon scattering and randomly sampled four-phonon processes, after a fit of force constants to given forces (10 atoms, 1,089 three-phonon q-points): 4.3 min on 16 vCPUs (Intel Xeon).", "Together these used 11 vCPU-hours."]}}